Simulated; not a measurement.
{"formula": "Mn2O3", "space_group": "Pbca", "property": "magnetic ground state among collinear orders", "method": {"name": "r²SCAN+U (U = 1.7 eV on Mn)", "program": "dft", "known_error": "On oxides and halides with a U in our tests, it told rightly whether a magnet has a net moment or is an antiferromagnet in 158 of 184, missed measured ordered moments by 0.3 μB on average, and gave an order to 10 of 11 that really have none. Its competing phases and elements may have used any of our builds. Put on one zero, their energies agreed within 0.13 meV per atom in nine of ten, but about one magnetic run in fifty ended in another state."}, "notes": ["The moments are spins alone, and a site's is that within a sphere whose radius is about 0.4 of its atom's shortest bond.", "A label such as Mn1 counts that element's sites, in the structure's order.", "In our tests on oxides, the gap in r²SCAN with a U missed measured ones by 0.5 eV on average, and was about as often too wide as too narrow."], "caution": "Some of these results are doubtful; see the notes after them.", "structure": {"cell": {"a": 9.476, "b": 9.482, "c": 9.443}, "sites": [["Mn", "4a", 0, 0, 0], ["Mn", "4b", 0, 0, 0.5], ["Mn", "8c", 0.0091, 0.2472, 0.2157], ["Mn", "8c", 0.2133, 0.0012, 0.7546], ["Mn", "8c", 0.243, 0.7145, 0.0075], ["O", "8c", 0.0781, 0.6261, 0.1491], ["O", "8c", 0.0859, 0.1281, 0.8592], ["O", "8c", 0.1207, 0.646, 0.4204], ["O", "8c", 0.1373, 0.1482, 0.5911], ["O", "8c", 0.1424, 0.5823, 0.8782], ["O", "8c", 0.1533, 0.0866, 0.1367]], "relaxed_in": "r²SCAN+U (U = 1.7 eV on Mn)", "starting_structure": "a measured one from the Crystallography Open Database"}, "values": {"magnetic_order": "ferromagnetic", "kind_of_order_is_decided_in_this_method": true, "net_moment_μB_per_formula_unit": 8.0, "magnetisation_T": 1.76, "site_moments_μB": {"Mn1": 3.43, "Mn2": 3.41, "Mn3": 3.41, "Mn4": 3.38, "Mn5": 3.41}, "list_of_orders": [{"order": "parallel spins", "energy_meV_per_magnetic_atom": 0}, {"order": "spins opposed in none of the Mn2–Mn5 pairs at 3.07 Å, none of the Mn1–Mn4 pairs at 3.07 Å, half of the Mn3–Mn5 pairs at 3.08 Å, half of the Mn3–Mn4 pairs at 3.09 Å, none of the Mn1–Mn5 pairs at 3.55 Å, half of the Mn2–Mn3 pairs at 3.56 Å and none of the Mn2–Mn4 pairs at 3.57 Å", "energy_meV_per_magnetic_atom": 11.4}, {"order": "spins opposed in none of the Mn2–Mn5 pairs at 3.07 Å, none of the Mn1–Mn4 pairs at 3.07 Å, none of the Mn3–Mn5 pairs at 3.08 Å, all of the Mn3–Mn4 pairs at 3.09 Å, all of the Mn1–Mn5 pairs at 3.55 Å, none of the Mn2–Mn3 pairs at 3.56 Å and none of the Mn2–Mn4 pairs at 3.57 Å", "energy_meV_per_magnetic_atom": 15.5}, {"order": "spins opposed in all of the Mn2–Mn5 pairs at 3.07 Å, none of the Mn1–Mn4 pairs at 3.07 Å, all of the Mn3–Mn5 pairs at 3.08 Å, none of the Mn3–Mn4 pairs at 3.09 Å, none of the Mn1–Mn5 pairs at 3.55 Å, all of the Mn2–Mn3 pairs at 3.56 Å and none of the Mn2–Mn4 pairs at 3.57 Å", "energy_meV_per_magnetic_atom": 21}]}, "measured": ["The measured magnetic order is antiferromagnetic, in a noncollinear pattern (quoted by Ashwin Kishore et al., arXiv:1606.06603, 2016).", "A real order can be non-collinear, or repeat over a longer distance than any of the few arrangements that are calculated."], "ground_state": {"method": "r²SCAN+U", "program": "dft", "energy_above_hull_meV_per_atom": 0}, "notes_on_the_results": {"notes": ["By their coarse meshes of k-points, the list's energies can be several meV off.", "This is the lowest state found from 39 collinear starts. The list's distances and energies, per Mn, are from rougher runs with fewer k-points, on the structure relaxed from parallel spins. With the two compared states relaxed and with the full k-points, the best other state lies 9.7 meV per Mn higher. The gap depends on the magnetic order: on the k-points of the final runs in r²SCAN+U, an order with opposed spins at +9.7 meV per Mn has a gap about 0.4 eV wider than the given order's. The list leaves out further states, from +21 up.", "The electrons with a U may settle in several states, and this is the lowest that a search found in this cell."]}}